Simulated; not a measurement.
{"formula": "Ca4LaSe5", "space_group": "I4/mmm", "property": "relaxed structure and formation energy", "method": {"name": "r²SCAN+rVV10", "program": "dft"}, "notes": ["A learned potential took the relaxation's first steps, and DFT finished it. No distortion of lower symmetry was looked for, except any that an order of spins or orbitals brings, so the crystal may be unstable against one.", "The hull is built from a list of measured and predicted phases of these elements, in the same method. Most of those were relaxed by a learned potential and then loosely by DFT, which in a few left the potential's cell as it was.", "The states at the Fermi level are averaged over about 0.1 eV.", "A label such as Ca1 counts that element's sites, in the structure's order.", "The formation energy is relative to fcc Ca, double hcp La and trigonal Se.", "Our list of phases has no other structure of this formula, so none was compared."], "structure": {"cell": {"a": 4.207, "c": 29.778}, "sites": [["Ca", "4e", 0, 0, 0.201], ["Ca", "4e", 0, 0, 0.3986], ["La", "2a", 0, 0, 0], ["Se", "2b", 0, 0, 0.5], ["Se", "4e", 0, 0, 0.1021], ["Se", "4e", 0, 0, 0.2998]], "relaxed_in": "r²SCAN+rVV10", "before_relaxation": {"source": "a calculated one from the Alexandria database", "space_group": "I4/mmm", "cell": {"a": 4.238, "c": 30.022}, "sites": [["Ca", "4e", 0, 0, 0.2009], ["Ca", "4e", 0, 0, 0.3986], ["La", "2a", 0, 0, 0], ["Se", "2b", 0, 0, 0.5], ["Se", "4e", 0, 0, 0.1018], ["Se", "4e", 0, 0, 0.2998]]}}, "values": {"formation_energy_eV_per_atom": -2.298, "energy_above_hull_meV_per_atom": 26, "cohesive_energy_eV_per_atom": 4.96, "band_gap_eV": 0.0, "states_at_fermi_level_per_eV_per_atom": 0.17, "unenhanced_sommerfeld_coefficient_mJ_per_K2_per_mol_of_atoms": 0.39, "density_g_per_cm3": 4.37, "volume_Å3_per_atom": 26.36, "magnetic_order": "none", "dimensions_of_bonding": 3, "is_polar": false, "nearest_neighbours_Å": {"Ca–Se": 2.94, "La–Se": 2.97}, "neighbours": {"Ca1": "6 Se (2 at 2.94 and 4 at 2.98 Å) [CaSe₆ octahedron]", "Ca2": "6 Se (1 at 2.94, 4 at 2.98 and 1 at 3.02 Å) [CaSe₆ octahedron]", "La": "6 Se (4 at 2.97 and 2 at 3.04 Å) [LaSe₆ octahedron]", "Se1": "4 La at 2.97 Å and 2 Ca at 3.02 Å", "Se2": "5 Ca (1 at 2.94 and 4 at 2.98 Å) and 1 La at 3.04 Å", "Se3": "6 Ca (2 at 2.94 and 4 at 2.98 Å)"}, "lowest_mixture_of_other_formulas": [{"formula": "CaSe", "space_group": "Fm-3m", "share_of_atoms": 0.8, "formation_energy_eV_per_atom": -2.337, "structure_is_from": "the Materials Project"}, {"formula": "LaSe", "space_group": "Fm-3m", "share_of_atoms": 0.2, "formation_energy_eV_per_atom": -2.274, "structure_is_from": "the Materials Project"}], "energy_above_that_mixture_meV_per_atom": 26}, "notes_on_the_results": {"notes": ["Through its 6 Se, Ca1 shares edges with 12 Ca, and corners with 5 Ca (Ca–Se–Ca 179 to 180°) and 1 La. Through its 6 Se, Ca2 shares edges with 8 Ca and 4 La, and corners with 6 Ca (Ca–Se–Ca 179 to 180°). Through its 6 Se, La shares edges with 8 Ca and 4 La, and corners with 2 Ca and 4 La (La–Se–La 180°).", "No lower state came from starting with parallel or opposed spins."], "on_the_method": {"known_error": "On compounds with a large volume per atom in our tests, it missed measured formation enthalpies by 0.06 eV per atom and volumes by 1.7% on average. Its competing phases and elements may have used any of our builds. Put on one zero, their energies agreed within 0.13 meV per atom in nine of ten, but about one magnetic run in fifty ended in another state."}}, "run_times": {"relaxation_and_ground_state": ["The learned potential PET-MAD, first guess at the structure, which DFT may not use (10 atoms): 16 s on 4 vCPUs (AMD EPYC).", "r²SCAN+rVV10 single point, 7 runs (10 atoms): from 11 s (144 k-points, light settings) to 19 s (324 k-points) on 4 vCPUs (AMD EPYC), summing to 1.8 min.", "r²SCAN+rVV10 single point, 3 runs (20 atoms, spin-polarised, light settings): from 11 s (72 k-points) to 16 s (100 k-points) on 16 vCPUs (AMD EPYC), summing to 39 s.", "r²SCAN+rVV10 relaxation (10 atoms, 243 k-points, 5 steps): 11 s on 16 vCPUs (AMD EPYC).", "r²SCAN+rVV10 single point with band energies (10 atoms, 200 k-points, bands at 106 k-points): 13 s on 16 vCPUs (AMD EPYC).", "Together these used 25 vCPU-minutes."]}}